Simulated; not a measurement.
{"formula": "Ca2Ta2O7", "space_group": "C2/m", "property": "point defect", "of": {"defect": "O vacancy", "site": ["O", "4i", 0.4345, 0, 0.707]}, "method": {"name": "DD-RSH-CAM supercell at one k-point, with the atoms held where r²SCAN left them after a search in PBEsol, and corrected for its size", "program": "VASP 6.6.1, with our DFT code for the band gap and the permittivities, and pydefect 0.10.1 for the correction", "known_error": "Seven anion vacancies' levels were 0.2 eV from measured ones on average."}, "notes": ["Only the nearest neighbours are listed, so longer bonds may be left out.", "The remaining notes are on the crystal's structure and ground state.", "In a wide-gap oxide of Ti, V, Nb, Ta, Mo or W, the gap in r²SCAN is typically 0 to 15% below the measured edge of absorption, by our tests."], "caution": "Some of these results are doubtful; see the notes after them.", "structure": {"cell": {"a": 6.709, "b": 9.698, "c": 5.514, "beta": 100.68}, "sites": [["Ca", "4g", 0, 0.3122, 0], ["Ta", "4i", 0.255, 0, 0.3906], ["O", "2c", 0, 0, 0.5], ["O", "4i", 0.4345, 0, 0.707], ["O", "8j", 0.2265, 0.1588, 0.2055]], "relaxed_in": "r²SCAN", "starting_structure": "a calculated one from the Alexandria database"}, "values": {"host_band_gap_eV": 8.38, "stable_charges": [2, 1, 0, -1, -2], "transition_levels": [{"charges": "+2/+1", "above_valence_band_eV": 4.71, "below_conduction_band_eV": 3.67}, {"charges": "+1/0", "above_valence_band_eV": 5.33, "below_conduction_band_eV": 3.05}, {"charges": "0/-1", "above_valence_band_eV": 6.99, "below_conduction_band_eV": 1.39}, {"charges": "-1/-2", "above_valence_band_eV": 7.8, "below_conduction_band_eV": 0.58}]}, "ground_state": {"method": "r²SCAN", "program": "our DFT code", "energy_above_hull_meV_per_atom": 58, "magnetic_order": "none"}, "notes_on_the_results": {"notes": ["Charges from +2 to −2 were calculated, in a supercell of 66 atoms whose images lie 9.7 Å apart. There, at one mean-value k-point, away from Γ, VASP relaxed 14 defect structures with PBEsol, and then, with r²SCAN, the best at each charge that the defect held. A relaxation stops, often at its first step in the second functional, once it is predicted to gain under 4 meV more in the first or 8 meV in the second, and that gain is counted. One that runs out of steps may have up to 50 meV left. The size correction (after Kumagai and Oba) uses a static permittivity of 6.7 to 14.2 by axis. Of three sites it is on the one that is lowest at a charge of +2, by 0.22 and 0.31 eV in PBEsol. Its other charges were started only there, and on another site its levels may differ.", "VASP then ran DD-RSH-CAM on five of the defect's structures and on the perfect cell, with the atoms held. Those are the states that were stable in r²SCAN or might become so, and the hybrid hasn't tested any other charge. The valence-band top is the perfect cell's highest level, moved by r²SCAN's step from its k-point to the true top, and the gap of 8.4 eV is DD-RSH-CAM's by our DFT code. These values leave out spin–orbit coupling, which narrows the ground state's gap by 0.05 eV. DD-RSH-CAM's share of exact exchange falls from 100% at short range to 31% at long range, which is the inverse of the crystal's electronic permittivity, and is half way between at 0.4 Å. Where a band edge is made of d levels whose shell isn't full, DD-RSH-CAM's gap can be far too wide: by 1 to 3 eV in the monoxides from MnO to NiO (Liu et al., 2020, J. Phys.: Condens. Matter 32, 015502). In our tests it is 0.7 eV too wide in TiO₂, whose shell is empty, and in LiCoO₂, whose cobalt has no moment, it is 6.5 eV where HSE06 gives 4.2.", "As the Fermi level rises through the gap, the defect's charge goes from +2 to +1, then 0, then −1, then −2. (+2/+1) lies 4.71 eV above the valence-band top and 3.67 eV below the conduction-band bottom. (+1/0) lies 5.33 eV above the valence-band top and 3.05 eV below the conduction-band bottom. (0/−1) lies 6.99 eV above the valence-band top and 1.39 eV below the conduction-band bottom. (−1/−2) lies 7.80 eV above the valence-band top and 0.58 eV below the conduction-band bottom.", "Counting from the valence-band top, the study from r²SCAN's energies, in HSE06's gap of 6.2 eV, has (+2/+1) at 2.98 eV; (+1/0) at 3.79 eV; (0/−1) at 5.44 eV; (−1/−2) at 6.07 eV. That puts (+2/+1) 3.27 eV, (+1/0) 2.46 eV, (0/−1) 0.81 eV and (−1/−2) 0.18 eV below HSE06's conduction-band bottom.", "At a charge of +2, one O atom nearby moves 1.1 Å, to lie between two empty sites, and then has 2 Ta at 1.92 Å. At a charge of +1, with one unpaired electron and 70% of the atoms' spin on one Ta, its 2 nearest Ta (at first 1.93 to 2.25 Å away) move about 0.1 Å outwards. At a charge of 0, its 2 nearest Ta (at first 1.93 to 2.25 Å away) move about 0.05 Å inwards. At a charge of −1, with one unpaired electron and 76% of the atoms' spin on one Ta, its 2 nearest Ta (at first 1.93 to 2.25 Å away) move about 0.15 Å inwards. At a charge of −2, its 2 nearest Ta (at first 1.93 to 2.25 Å away) move about 0.2 Å inwards.", "At a charge of −2, DD-RSH-CAM leaves a force of 1.4 eV/Å, net of any in the perfect cell, on an atom, so that state might gain up to some tenths of an eV by relaxing.", "In the study in r²SCAN, the last electron at a charge of −1 and −2 is bound hardly more deeply, if at all, than one that traps itself in the perfect crystal, which gains 0.74 eV with its self-interaction avoided. So it may belong or pass to the host, and those charges may not be stable.", "The remaining notes are on the crystal's structure and ground state.", "The crystal lies 58 meV per atom above another structure of this formula, one built by analogy with a form of Ca₂Nb₂O₇, in space group P2_1.", "Another structure of this formula, a measured one (COD 1001177) in space group Fd-3m, lies 42 meV per atom below the crystal."]}, "run_times": {"this_property": ["Our DFT code, r²SCAN DFPT permittivity and Born charges with their ground state (11 atoms, 60 k-points, further k-points of its own for the field's response): 9 s on 16 vCPUs (AMD EPYC).", "Our DFT code, RPA@r²SCAN dielectric matrix at one q-point with its ground state (11 atoms, 3 k-points, 735 empty bands, 150 eV screening cutoff): 9 s on 16 vCPUs (AMD EPYC).", "Our DFT code, DD-RSH-CAM single point (11 atoms, 30 k-points): 27 s on 16 vCPUs (AMD EPYC).", "Our DFT code, DD-RSH-CAM's screened stand-in single point with band energies (11 atoms, 30 k-points, bands at 7 k-points): 97 s on 16 vCPUs (Intel Xeon).", "Our DFT code, r²SCAN single point (11 atoms, 60 k-points): 6 s on 4 vCPUs (AMD EPYC).", "Our DFT code, HSE06 single point with band energies (11 atoms, 30 k-points, bands at 7 k-points): 57 s on 16 vCPUs (AMD EPYC).", "Our DFT code, r²SCAN single point with band energies (11 atoms, 135 k-points, bands at 4 k-points): 7 s on 4 vCPUs (AMD EPYC).", "Our DFT code, r²SCAN DFPT Γ-point phonons, permittivity and Born charges with their ground state (11 atoms, 60 k-points, further k-points of its own for the field's response): 20 s on 16 vCPUs (AMD EPYC).", "pydefect, finite-size charge corrections, 19 runs: 2 to 3 s each on 4 vCPUs (AMD EPYC), summing to 47 s.", "Its runs, timed or not, include those on the perfect crystal, and the semilocal search for the defect's structures."]}}